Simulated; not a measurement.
{"formula": "TiPtSi", "space_group": "F-43m", "property": "band gap", "method": {"name": "HSE06, without phonons or spin–orbit coupling, but for the values that name the coupling", "program": "dft", "known_error": "In our tests on nine compounds of Pd, Pt or Ir without moments, none an oxide, fluoride or chloride, HSE06 missed the measured gap by 0.3 eV on average, either way."}, "notes": ["HSE06's band edges were sought on its k-mesh, at points where the ground state's bands lie at or near their edges, and where its own levels pointed to a narrower gap. So a place that symmetry doesn't fix is usually taken from those bands, and is only rough.", "The change that spin–orbit coupling makes to the gap is from HSE06 made self-consistent with it.", "Coordinates of k are in the reciprocal axes of the conventional cell."], "caution": "The crystal's structure or ground state is in some doubt; see the notes after the results.", "structure": {"cell": {"a": 5.868}, "sites": [["Ti", "4a", 0, 0, 0], ["Pt", "4c", 0.25, 0.25, 0.25], ["Si", "4b", 0.5, 0.5, 0.5]], "relaxed_in": "r²SCAN", "starting_structure": "a calculated one from the Alexandria database"}, "values": {"band_gap_eV": 1.67, "gap_type": "indirect", "valence_top_at": "Γ", "conduction_bottom_at": "X", "least_direct_gap_eV": 2.65, "least_direct_gap_at": "near k = (0.42, 0.42, 0)", "band_gap_with_spin_orbit_eV": 1.55, "least_direct_gap_with_spin_orbit_eV": 2.59}, "ground_state": {"method": "r²SCAN", "program": "dft", "energy_above_hull_meV_per_atom": 12, "band_gap_eV": 1.09, "band_gap_with_spin_orbit_eV": 0.94, "magnetic_order": "none"}, "notes_on_the_results": {"notes": ["The remaining notes are on the crystal's structure and ground state.", "The crystal lies 12 meV per atom above another structure of this formula, one from the Materials Project in space group Pnma."]}, "run_times": {"this_property": ["HSE06 single point with band energies, 2 runs (3 atoms): 5 s (4×4×4 k-mesh, bands at 1 k-point) and 14 s (7×7×7 k-mesh, bands at 4 k-points) on 16 vCPUs (AMD EPYC).", "HSE06+SOC single point with band energies (3 atoms, 4×4×4 k-mesh, bands at 1 k-point): 13 s on 16 vCPUs (AMD EPYC).", "Together these used 8.5 vCPU-minutes."]}}